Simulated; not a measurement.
{"formula": "Sc2ZrCu4Si4", "space_group": "Immm", "property": "orbital make-up of the electronic states", "method": {"name": "r²SCAN, with Löwdin's projections of the states", "program": "our DFT code", "known_error": "In our tests on 61 crystals, our DFT code and VASP agreed within 0.05 eV on a centre and 1 point on a share nine times in ten, but another choice of orbitals often changes a share by 10 to 60% of itself, and typically moves a centre by 0.1 eV, or by 0.3 for an early metal's d and 0.7 for a metal's p."}, "notes": ["Our DFT code projects the states on free atoms' orbitals, made orthogonal by Löwdin's method, and our own script averages over energy, so counts and shares are approximate.", "A shell's centre is the mean energy of the middle 80% of its filled states, over all its element's atoms, and its marks are the means around their 10% and 90% points. Its count includes its share of the bonds, so a formally empty shell has one too.", "Energies are from the Fermi level, and states are counted down to −12 eV, or −17 for Sc 3d, Zr 4d and Si 3p. A shell may have gaps between its marks, so its centre is a mean and needn't be a level. Weight in a distant band can pull a mark far out, and the centre too.", "Densities of states are of both spins, and are converged to about 5%, except beside narrow peaks and in dips. Those at the Fermi level are averaged over about 0.1 eV, so beside a steep edge they take in its tail.", "The rest of the states lies in shells that aren't named, such as most elements' outer s, or in no orbital, as between the atoms. Most metals' empty p shells aren't projected on, so their neighbours' counts and shares take in part of that weight.", "The d shell of Sc is wide enough to take in part of the neighbours' states, so its weight in the filled states and at the Fermi level can be too high."], "values": {"filled_shells": {"Sc 3d": {"electrons_per_atom": 2.0, "centre_eV": -2.59, "lower_mark_eV": -7.1, "upper_mark_eV": -0.6}, "Zr 4d": {"electrons_per_atom": 3.2, "centre_eV": -2.61, "lower_mark_eV": -6.7, "upper_mark_eV": -0.6}, "Cu 3d": {"electrons_per_atom": 9.7, "centre_eV": -4.08, "lower_mark_eV": -5.2, "upper_mark_eV": -2.8}, "Si 3p": {"electrons_per_atom": 3.4, "centre_eV": -3.68, "lower_mark_eV": -6.6, "upper_mark_eV": -1.3}}, "states_at_the_fermi_level_per_eV_per_atom": 0.29, "mean_states_per_eV_per_atom_in_ranges_from_the_fermi_level": {"−1.5 to 0 eV": 0.34, "−0.3 to 0 eV": 0.21, "0 to 0.3 eV": 0.32, "0 to 1.5 eV": 0.4}, "shares_at_the_fermi_level_percent": {"Sc 3d": 30, "Zr 4d": 28, "Si 3p": 19, "Cu 3d": 10, "the rest": 13}, "states_at_the_fermi_level_per_eV_per_atom_of_its_element": {"Sc 3d": 0.47, "Zr 4d": 0.88, "Cu 3d": 0.08, "Si 3p": 0.15}}, "structure": {"cell": {"a": 3.942, "b": 6.375, "c": 12.977}, "sites": [["Sc", "4i", 0, 0, 0.3738], ["Zr", "2b", 0, 0.5, 0.5], ["Cu", "8l", 0, 0.1931, 0.1712], ["Si", "4g", 0, 0.3117, 0], ["Si", "4j", 0.5, 0, 0.2169]], "relaxed_in": "r²SCAN", "starting_structure": "a calculated one from the Open Quantum Materials Database"}, "ground_state": {"method": "r²SCAN", "program": "our DFT code", "energy_above_hull_meV_per_atom": 0, "magnetic_order": "none"}, "notes_on_the_results": {"notes": ["Within 1.5 eV of the Fermi level the density of states, per eV and atom and averaged over about 0.1 eV, is highest (0.68) at the lower end of that range. Within 1.5 eV of the Fermi level it is lowest (0.18) at −0.30 eV."]}, "run_times": {"this_property": ["Our DFT code, r²SCAN single point with density of states (11 atoms, 10×10×10 k-mesh, 17×17×17 k-mesh for the density of states): 57 s on 16 vCPUs (AMD EPYC)."]}}